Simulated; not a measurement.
{"series": "Ions by the loss of Cl from MHCl3, in the gas", "what_changes": "the central atom, M", "about": "These values are gathered from the members' own records, and the series may have further members that aren't given here. A pair of members is compared in the methods that have both. The methods disagree on it if two put it in opposite orders, each by more than any stated margin, and it's otherwise too close to tell if one is within that margin. Signs are counted likewise. A percentage is null where the mean size is within the margin. Agreement between methods doesn't show that they're right.", "quantities": [{"quantity": "the threshold at 0 K of dissociative attachment, with the electron on what is lost, in eV", "methods_and_checks": ["A threshold is the least energy that an electron has to bring for the parts at rest, with no barrier or resonance calculated, and a negative one means that the step gives out energy. Single points in PySCF, in a triple-zeta basis with diffuse functions (quadruple zeta for CCSD(T)), on ωB97X-D3(BJ) structures, with a shared spin–orbit shift and, unless the value is vertical, zero-point energy. A member may never have been made. Each ion has the lowest form that any start reached. Other isomers weren't searched for, and may lie lower. Thresholds of attachment aren't checked against measurements."], "members": [{"member": "e⁻ + TiHCl3 → TiHCl2 + Cl⁻", "note": "ωB97M-V is 0.38 eV from CCSD(T) for this value, so the main value is unsure.", "ωB97M-V": 0.41, "PBE0-D3(BJ)": 0.6, "r²SCAN-D4": 0.89, "B2GP-PLYP-D3(BJ)": 0.77, "CCSD(T)": 0.79}, {"member": "e⁻ + ZrHCl3 → ZrHCl2 + Cl⁻", "ωB97M-V": 1.48, "PBE0-D3(BJ)": 1.54, "r²SCAN-D4": 1.57, "B2GP-PLYP-D3(BJ)": 1.62, "CCSD(T)": 1.57}, {"member": "e⁻ + HfHCl3 → HfHCl2 + Cl⁻", "ωB97M-V": 1.82, "PBE0-D3(BJ)": 1.83, "r²SCAN-D4": 1.85, "B2GP-PLYP-D3(BJ)": 1.92, "CCSD(T)": 1.86}, {"member": "e⁻ + TaHCl3 → TaHCl2 + Cl⁻", "ωB97M-V": 1.01, "PBE0-D3(BJ)": 1.06, "r²SCAN-D4": 1.1, "B2GP-PLYP-D3(BJ)": 1.13, "CCSD(T)": 1.01}, {"member": "e⁻ + MoHCl3 → MoHCl2 + Cl⁻", "ωB97M-V": 0.23, "PBE0-D3(BJ)": 0.36, "r²SCAN-D4": 0.49, "B2GP-PLYP-D3(BJ)": 0.45, "CCSD(T)": 0.35}, {"member": "e⁻ + WHCl3 → WHCl2 + Cl⁻", "ωB97M-V": 0.69, "PBE0-D3(BJ)": 0.76, "r²SCAN-D4": 0.87, "B2GP-PLYP-D3(BJ)": 0.85, "CCSD(T)": 0.7}, {"member": "e⁻ + RuHCl3 → RuHCl2 + Cl⁻", "note": "The methods disagree on the spin of RuHCl3: the triplet is lower in PBE0-D3(BJ) and r²SCAN-D4, by up to 0.04 eV. The relaxed RuHCl3 is taken as the singlet in every method.", "ωB97M-V": -1.21, "PBE0-D3(BJ)": -1.1, "r²SCAN-D4": -0.92, "B2GP-PLYP-D3(BJ)": -0.9, "CCSD(T)": -1.09}, {"member": "e⁻ + IrHCl3 → IrHCl2 + Cl⁻", "ωB97M-V": -1.25, "PBE0-D3(BJ)": -1.06, "r²SCAN-D4": -1.01, "B2GP-PLYP-D3(BJ)": -1.06, "CCSD(T)": -1.22}, {"member": "e⁻ + CHCl3 → CHCl2 + Cl⁻", "ωB97M-V": -0.42, "PBE0-D3(BJ)": -0.46, "r²SCAN-D4": -0.6, "B2GP-PLYP-D3(BJ)": -0.46, "CCSD(T)": -0.39}, {"member": "e⁻ + SiHCl3 → SiHCl2 + Cl⁻", "ωB97M-V": 1.2, "PBE0-D3(BJ)": 1.09, "r²SCAN-D4": 1.03, "B2GP-PLYP-D3(BJ)": 1.14, "CCSD(T)": 1.21}, {"member": "e⁻ + SnHCl3 → SnHCl2 + Cl⁻", "ωB97M-V": 0.16, "PBE0-D3(BJ)": 0.16, "r²SCAN-D4": 0.09, "B2GP-PLYP-D3(BJ)": 0.18, "CCSD(T)": 0.24}], "agreement": {"margin": 0.05, "all methods": {"on_each_member's_sign": {"agree": 11, "disagree": 0}, "on_each_pair's_order": {"agree": 52, "disagree": 2, "too_close_to_tell": 1}}, "PBE0-D3(BJ) against ωB97M-V": {"on_each_member's_sign": {"agree": 11, "disagree": 0}, "on_each_pair's_order": {"agree": 53, "disagree": 0, "too_close_to_tell": 2}, "mean_difference": 0.06, "mean_absolute_difference_as_percent_of_the_mean_size": 9.7, "mean_absolute_difference_in_changes_between_members_as_percent_of_their_mean_size": 9.1}, "r²SCAN-D4 against ωB97M-V": {"on_each_member's_sign": {"agree": 11, "disagree": 0}, "on_each_pair's_order": {"agree": 52, "disagree": 1, "too_close_to_tell": 2}, "mean_difference": 0.113, "mean_absolute_difference_as_percent_of_the_mean_size": 21.1, "mean_absolute_difference_in_changes_between_members_as_percent_of_their_mean_size": 20.0}, "B2GP-PLYP-D3(BJ) against ωB97M-V": {"on_each_member's_sign": {"agree": 11, "disagree": 0}, "on_each_pair's_order": {"agree": 53, "disagree": 0, "too_close_to_tell": 2}, "mean_difference": 0.138, "mean_absolute_difference_as_percent_of_the_mean_size": 17.4, "mean_absolute_difference_in_changes_between_members_as_percent_of_their_mean_size": 13.0}, "CCSD(T) against ωB97M-V": {"on_each_member's_sign": {"agree": 11, "disagree": 0}, "on_each_pair's_order": {"agree": 53, "disagree": 1, "too_close_to_tell": 1}, "mean_difference": 0.0827, "mean_absolute_difference_as_percent_of_the_mean_size": 9.2, "mean_absolute_difference_in_changes_between_members_as_percent_of_their_mean_size": 8.6}}}, {"quantity": "the threshold at 0 K of dissociative ionisation, in eV", "methods_and_checks": ["A threshold is the least energy that an electron has to bring for the parts at rest, with no barrier or resonance calculated, and a negative one means that the step gives out energy. Single points in PySCF, in a triple-zeta basis with diffuse functions (quadruple zeta for CCSD(T)), on ωB97X-D3(BJ) structures, with a shared spin–orbit shift and, unless the value is vertical, zero-point energy. A member may never have been made. Each ion has the lowest form that any start reached. Other isomers weren't searched for, and may lie lower. The check that follows covers only the members that are marked as within it. On 16 measured thresholds of dissociative ionisation (of halomethanes, three hydrides and three carbonyls), ωB97M-V is off by a mean of 0.25 eV (2.1%), which passes the limit of 3% that was set beforehand, as do its trends."], "members": [{"member": "e⁻ + TiHCl3 → TiHCl2⁺ + Cl + 2 e⁻", "note": "The triplet of TiHCl2⁺ lies too close to its singlet to be sure of its spin.", "ωB97M-V": 12.82, "PBE0-D3(BJ)": 12.81, "r²SCAN-D4": 12.89, "B2GP-PLYP-D3(BJ)": 12.85, "CCSD(T)": 12.87}, {"member": "e⁻ + ZrHCl3 → ZrHCl2⁺ + Cl + 2 e⁻", "ωB97M-V": 12.73, "PBE0-D3(BJ)": 12.66, "r²SCAN-D4": 12.72, "B2GP-PLYP-D3(BJ)": 12.75, "CCSD(T)": 12.75}, {"member": "e⁻ + HfHCl3 → HfHCl2⁺ + Cl + 2 e⁻", "ωB97M-V": 12.98, "PBE0-D3(BJ)": 12.9, "r²SCAN-D4": 13.01, "B2GP-PLYP-D3(BJ)": 12.98, "CCSD(T)": 12.97}, {"member": "e⁻ + TaHCl3 → TaHCl2⁺ + Cl + 2 e⁻", "ωB97M-V": 12.43, "PBE0-D3(BJ)": 12.39, "r²SCAN-D4": 12.43, "B2GP-PLYP-D3(BJ)": 12.39, "CCSD(T)": 12.38}, {"member": "e⁻ + MoHCl3 → MoHCl2⁺ + Cl + 2 e⁻", "ωB97M-V": 12.66, "PBE0-D3(BJ)": 12.66, "r²SCAN-D4": 12.71, "B2GP-PLYP-D3(BJ)": 12.63, "CCSD(T)": 12.6}, {"member": "e⁻ + WHCl3 → WHCl2⁺ + Cl + 2 e⁻", "ωB97M-V": 12.44, "PBE0-D3(BJ)": 12.41, "r²SCAN-D4": 12.44, "B2GP-PLYP-D3(BJ)": 12.39, "CCSD(T)": 12.33}, {"member": "e⁻ + RuHCl3 → RuHCl2⁺ + Cl + 2 e⁻", "note": "The methods disagree on the spin of RuHCl3: the triplet is lower in PBE0-D3(BJ) and r²SCAN-D4, by up to 0.04 eV. The relaxed RuHCl3 is taken as the singlet in every method.", "ωB97M-V": 12.14, "PBE0-D3(BJ)": 12.06, "r²SCAN-D4": 12.1, "B2GP-PLYP-D3(BJ)": 12.16, "CCSD(T)": 12.14}, {"member": "e⁻ + IrHCl3 → IrHCl2⁺ + Cl + 2 e⁻", "ωB97M-V": 12.1, "PBE0-D3(BJ)": 12.0, "r²SCAN-D4": 12.01, "B2GP-PLYP-D3(BJ)": 12.06, "CCSD(T)": 12.03}, {"member": "e⁻ + SiHCl3 → SiHCl2⁺ + Cl + 2 e⁻", "ωB97M-V": 12.47, "PBE0-D3(BJ)": 12.51, "r²SCAN-D4": 12.53, "B2GP-PLYP-D3(BJ)": 12.41, "CCSD(T)": 12.5}, {"member": "e⁻ + SnHCl3 → SnHCl2⁺ + Cl + 2 e⁻", "ωB97M-V": 11.95, "PBE0-D3(BJ)": 11.92, "r²SCAN-D4": 11.99, "B2GP-PLYP-D3(BJ)": 11.9, "CCSD(T)": 11.97}], "agreement": {"margin": 0.05, "all methods": {"on_each_member's_sign": {"agree": 10, "disagree": 0}, "on_each_pair's_order": {"agree": 39, "disagree": 0, "too_close_to_tell": 6}}, "PBE0-D3(BJ) against ωB97M-V": {"on_each_member's_sign": {"agree": 10, "disagree": 0}, "on_each_pair's_order": {"agree": 40, "disagree": 0, "too_close_to_tell": 5}, "mean_difference": -0.04, "mean_absolute_difference_as_percent_of_the_mean_size": 0.4, "mean_absolute_difference_in_changes_between_members_as_percent_of_their_mean_size": 12.8}, "r²SCAN-D4 against ωB97M-V": {"on_each_member's_sign": {"agree": 10, "disagree": 0}, "on_each_pair's_order": {"agree": 39, "disagree": 0, "too_close_to_tell": 6}, "mean_difference": 0.011, "mean_absolute_difference_as_percent_of_the_mean_size": 0.3, "mean_absolute_difference_in_changes_between_members_as_percent_of_their_mean_size": 14.4}, "B2GP-PLYP-D3(BJ) against ωB97M-V": {"on_each_member's_sign": {"agree": 10, "disagree": 0}, "on_each_pair's_order": {"agree": 41, "disagree": 0, "too_close_to_tell": 4}, "mean_difference": -0.02, "mean_absolute_difference_as_percent_of_the_mean_size": 0.3, "mean_absolute_difference_in_changes_between_members_as_percent_of_their_mean_size": 9.9}, "CCSD(T) against ωB97M-V": {"on_each_member's_sign": {"agree": 10, "disagree": 0}, "on_each_pair's_order": {"agree": 41, "disagree": 0, "too_close_to_tell": 4}, "mean_difference": -0.018, "mean_absolute_difference_as_percent_of_the_mean_size": 0.3, "mean_absolute_difference_in_changes_between_members_as_percent_of_their_mean_size": 15.4}}}, {"quantity": "the threshold at 0 K of dissociative attachment, with the electron on what remains, in eV", "methods_and_checks": ["A threshold is the least energy that an electron has to bring for the parts at rest, with no barrier or resonance calculated, and a negative one means that the step gives out energy. Single points in PySCF, in a triple-zeta basis with diffuse functions (quadruple zeta for CCSD(T)), on ωB97X-D3(BJ) structures, with a shared spin–orbit shift and, unless the value is vertical, zero-point energy. A member may never have been made. Each ion has the lowest form that any start reached. Other isomers weren't searched for, and may lie lower. Thresholds of attachment aren't checked against measurements."], "members": [{"member": "e⁻ + TiHCl3 → TiHCl2⁻ + Cl", "note": "ωB97M-V is 0.49 eV from CCSD(T) for this value, so the main value is unsure. CCSD(T) is unsure, since its triples move it by 0.78 eV for this value.", "ωB97M-V": 2.1, "PBE0-D3(BJ)": 2.31, "r²SCAN-D4": 2.76, "B2GP-PLYP-D3(BJ)": 2.54, "CCSD(T)": 2.59}, {"member": "e⁻ + ZrHCl3 → ZrHCl2⁻ + Cl", "note": "The singlet of ZrHCl2⁻ lies too close to its triplet to be sure of its spin.", "ωB97M-V": 3.76, "PBE0-D3(BJ)": 3.73, "r²SCAN-D4": 3.8, "B2GP-PLYP-D3(BJ)": 3.9, "CCSD(T)": 3.82}, {"member": "e⁻ + HfHCl3 → HfHCl2⁻ + Cl", "ωB97M-V": 4.36, "PBE0-D3(BJ)": 4.34, "r²SCAN-D4": 4.38, "B2GP-PLYP-D3(BJ)": 4.37, "CCSD(T)": 4.19}, {"member": "e⁻ + TaHCl3 → TaHCl2⁻ + Cl", "note": "The doublet of TaHCl2⁻ lies too close to its quartet to be sure of its spin.", "ωB97M-V": 3.5, "PBE0-D3(BJ)": 3.44, "r²SCAN-D4": 3.58, "B2GP-PLYP-D3(BJ)": 3.63, "CCSD(T)": 3.46}, {"member": "e⁻ + MoHCl3 → MoHCl2⁻ + Cl", "ωB97M-V": 1.36, "PBE0-D3(BJ)": 1.48, "r²SCAN-D4": 1.73, "B2GP-PLYP-D3(BJ)": 1.57, "CCSD(T)": 1.39}, {"member": "e⁻ + WHCl3 → WHCl2⁻ + Cl", "ωB97M-V": 2.49, "PBE0-D3(BJ)": 2.51, "r²SCAN-D4": 2.69, "B2GP-PLYP-D3(BJ)": 2.65, "CCSD(T)": 2.41}, {"member": "e⁻ + RuHCl3 → RuHCl2⁻ + Cl", "note": "The methods disagree on the spin of RuHCl3: the triplet is lower in PBE0-D3(BJ) and r²SCAN-D4, by up to 0.04 eV. The relaxed RuHCl3 is taken as the singlet in every method.", "ωB97M-V": -0.33, "PBE0-D3(BJ)": -0.01, "r²SCAN-D4": 0.32, "B2GP-PLYP-D3(BJ)": 0.08, "CCSD(T)": -0.11}, {"member": "e⁻ + IrHCl3 → IrHCl2⁻ + Cl", "ωB97M-V": -0.67, "PBE0-D3(BJ)": -0.36, "r²SCAN-D4": -0.14, "B2GP-PLYP-D3(BJ)": -0.5, "CCSD(T)": -0.67}, {"member": "e⁻ + SiHCl3 → SiHCl2⁻ + Cl", "ωB97M-V": 2.36, "PBE0-D3(BJ)": 2.39, "r²SCAN-D4": 2.47, "B2GP-PLYP-D3(BJ)": 2.4, "CCSD(T)": 2.39}, {"member": "e⁻ + SnHCl3 → SnHCl2⁻ + Cl", "ωB97M-V": 0.49, "PBE0-D3(BJ)": 0.51, "r²SCAN-D4": 0.52, "B2GP-PLYP-D3(BJ)": 0.42, "CCSD(T)": 0.48}], "agreement": {"margin": 0.05, "all methods": {"on_each_member's_sign": {"agree": 9, "disagree": 1}, "on_each_pair's_order": {"agree": 42, "disagree": 2, "too_close_to_tell": 1}}, "PBE0-D3(BJ) against ωB97M-V": {"on_each_member's_sign": {"agree": 9, "disagree": 0, "too_close_to_tell": 1}, "on_each_pair's_order": {"agree": 45, "disagree": 0}, "mean_difference": 0.092, "mean_absolute_difference_as_percent_of_the_mean_size": 5.3, "mean_absolute_difference_in_changes_between_members_as_percent_of_their_mean_size": 7.8}, "r²SCAN-D4 against ωB97M-V": {"on_each_member's_sign": {"agree": 9, "disagree": 1}, "on_each_pair's_order": {"agree": 43, "disagree": 2}, "mean_difference": 0.269, "mean_absolute_difference_as_percent_of_the_mean_size": 12.6, "mean_absolute_difference_in_changes_between_members_as_percent_of_their_mean_size": 14.6}, "B2GP-PLYP-D3(BJ) against ωB97M-V": {"on_each_member's_sign": {"agree": 9, "disagree": 1}, "on_each_pair's_order": {"agree": 44, "disagree": 1}, "mean_difference": 0.164, "mean_absolute_difference_as_percent_of_the_mean_size": 8.3, "mean_absolute_difference_in_changes_between_members_as_percent_of_their_mean_size": 9.0}, "CCSD(T) against ωB97M-V": {"on_each_member's_sign": {"agree": 10, "disagree": 0}, "on_each_pair's_order": {"agree": 42, "disagree": 2, "too_close_to_tell": 1}, "mean_difference": 0.053, "mean_absolute_difference_as_percent_of_the_mean_size": 5.3, "mean_absolute_difference_in_changes_between_members_as_percent_of_their_mean_size": 9.4}}}]}